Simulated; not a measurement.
{"formula": "Zr3CoZn", "space_group": "C2/m", "property": "optical response and colour of a metal", "method": {"name": "r²SCAN", "program": "dft", "known_error": "In our tests on 21 metals, its reflectance near 633 nm missed the measured one by 4 percentage points in the median, but by 19 to 28 in copper, TiN and AuAl₂, and in an earlier test by 38 in VN."}, "notes": ["The spectrum is that of independent particles, without local fields or spin–orbit coupling. The free electrons' damping isn't calculated, but taken as 0.1 eV. The transitions between bands are smeared by 0.1 eV, and their lifetimes, which would smooth peaks and dips, are left out.", "A reflectance is a flat surface's at normal incidence, and the colour is that of its mirror reflection in daylight. They and ε are means over polarisations. The film is free-standing and has that mean ε, and the sunlight is AM1.5G. The sphere is far smaller than the wavelength, and a value for a range is a mean over photon energy.", "The lowest plasmon is taken as the first energy at which ε₁ rises through zero with an ε₂ under 2, or under 5 if that zero is sharp. The strongest peak of energy loss can lie far higher. Over 8 eV ε₁ often grazes zero, so the plasmon can be many eV wide, and another zero could have counted. Its energy hasn't been tested against measurement.", "The remaining notes are on the crystal's structure and ground state.", "r²SCAN puts the magnetic metals Cr, Fe and Co too low in energy beside many of their compounds, so one that has been made can seem unstable, most of all where that element is among its competing phases."], "structure": {"cell": {"a": 9.187, "b": 6.009, "c": 7.662, "beta": 115.5}, "sites": [["Zr", "4i", 0.0217, 0, 0.2316], ["Zr", "4i", 0.2964, 0, 0.6818], ["Zr", "4i", 0.3071, 0, 0.1193], ["Co", "4g", 0, 0.2971, 0], ["Zn", "4h", 0, 0.2962, 0.5]], "relaxed_in": "r²SCAN", "starting_structure": "a calculated one from the Alexandria database"}, "values": {"unscreened_plasma_energy_of_free_electrons_eV": 2.51, "least_unscreened_plasma_energy_over_polarisations_eV": 2.04, "polarisation_of_plasmon_and_onset": "in the direction in which the crystal conducts best", "lowest_plasmon_eV": 15.59, "interband_onset_eV": null, "reflectance_percent": {"450 nm": 52, "550 nm": 60, "633 nm": 63, "650 nm": 63}, "permittivity_at_633_nm": {"ε1": -6.6, "ε2": 24}, "interband_ε2": {"0.5 eV": 85, "0.75 eV": 62, "1 eV": 46, "1.25 eV": 38, "1.5 eV": 34, "2 eV": 23, "3 eV": 14, "5 eV": 8.0}, "plasmonic_quality_−ε1/ε2_at_633_nm": 0.27, "colour_CIELAB": {"L*": 81, "a*": 1, "b*": 7, "C*": 7}, "sunlight_absorbed_by_an_opaque_piece_percent": 38, "daylight_through_a_10_nm_film_percent": 22, "width_of_hyperbolic_range_eV": 0.0, "absorption_of_a_small_sphere_in_water_um2_per_um3": {"400 to 700 nm": 16, "700 to 1350 nm": 4.0}, "mean_interband_ε2_from_800_to_2500_nm": 50}, "ground_state": {"method": "r²SCAN", "program": "dft", "energy_above_hull_meV_per_atom": 114, "magnetic_order": "none"}, "notes_on_the_results": {"notes": ["The free electrons' plasma energy is 2.51 eV (3.0 along b, 2.4 nearly perpendicular to the ab plane and 2.0 at 6° from a). The plasmon is given for light polarised in the direction in which the crystal conducts best. With the transitions between bands, the lowest plasmon lies at 15.59 eV, where that polarisation's ε₁ rises through zero and ε₂, with the free electrons' part, is 0.49.", "For light polarised in the direction in which the crystal conducts best, the ε₂ of the transitions between bands is already over 1 at 0.3 eV, the lowest energy that is looked at, so no onset is given. A clear window, in which it stays under 1 just above the plasmon, is looked for only where the plasmon lies under 5 eV.", "At 633 nm, depending on the polarisation, the reflectance runs from 59 to 67%, a contrast of 9 points by the unrounded values.", "The absorption of a small sphere of it in water has no strong, clear peak between 0.5 and 5 eV, but rises to 66 μm² per μm³ by 5 eV. The sphere's plasmon needs ε₁ near −3.5 and a small ε₂.", "From 0.3 eV, the lowest energy that is looked at, to 1.62 eV, ε₁ is negative for one polarisation and positive for another. But to count as hyperbolic it has to be larger in size than ε₂ in both, and no such range is 0.05 eV wide. Within that stretch it comes nearest at 0.77 eV, where ε is −22 + 67i along b and 19 + 55i nearly perpendicular to the ab plane."]}, "run_times": {"this_property": ["r²SCAN single point with independent-particle optics (10 atoms, 320 k-points, 163 bands, k·p interpolation between the k-points): 60 s on 16 vCPUs (Intel Xeon)."]}}